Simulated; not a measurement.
{"formula": "K3MoF7", "space_group": "Cm", "property": "a calculation that gave no result", "of": {"calculation": "magnetocrystalline anisotropy", "settings": {"functional": "r2SCAN", "self-consistent": false}}, "method": {"name": "magnetocrystalline anisotropy, for the crystal as relaxed in r²SCAN+U (U = 2.7 eV on Mo)", "program": "dft"}, "notes": ["The remaining notes are on the crystal's structure and ground state.", "The gap in r²SCAN+U may be too narrow, but a U on Mo or W can also open a gap in a crystal that is really a metal.", "r²SCAN+U can choose the wrong magnetic order, or give one to a crystal that really has none."], "caution": "The crystal's structure or ground state is in some doubt; see the notes after the results.", "structure": {"cell": {"a": 8.416, "b": 8.129, "c": 6.759, "beta": 124.55}, "sites": [["K", "2a", 0, 0, 0], ["K", "4b", 0.007, 0.2662, 0.517], ["Mo", "2a", 0.4595, 0, 0.9831], ["F", "2a", 0.1666, 0, 0.7637], ["F", "2a", 0.3655, 0, 0.2047], ["F", "2a", 0.6357, 0, 0.8695], ["F", "4b", 0.1379, 0.3333, 0.2296], ["F", "4b", 0.3784, 0.213, 0.7865]], "relaxed_in": "r²SCAN+U (U = 2.7 eV on Mo)", "starting_structure": "a calculated one from the Open Quantum Materials Database"}, "ground_state": {"method": "r²SCAN+U", "program": "dft", "energy_above_hull_meV_per_atom": 0, "magnetic_order": "ferromagnetic", "kind_of_order_is_decided_in_this_method": false}, "notes_on_the_results": {"notes": ["The anisotropy is not settled, since second variation couldn't be solved, and self-consistent runs alone aren't made for an order of so low a symmetry. The finest k-mesh has 60 points, with a smearing of 0.05 eV.", "The remaining notes are on the crystal's structure and ground state.", "The magnetic order is undecided, since the lowest states are too close to rank with confidence."]}, "run_times": {"this_calculation": ["r²SCAN single point with force-theorem magnetic anisotropy, stopped by an error (11 atoms, 60 k-points, spin-polarised): 28 s on 16 vCPUs (Intel Xeon).", "r²SCAN single point (11 atoms, 60 k-points, spin-polarised): 67 s on 4 vCPUs (Intel Xeon).", "pymatgen, Ewald sums of magnetic dipoles: 1 s on 4 vCPUs (AMD EPYC).", "Together these used 12 vCPU-minutes."]}}